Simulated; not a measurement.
{"formula": "Cs2EuH4", "space_group": "I4/mmm", "property": "relaxed structure and formation energy", "method": {"name": "r²SCAN+rVV10", "program": "dft"}, "notes": ["A learned potential took the relaxation's first steps, and DFT finished it. No distortion of lower symmetry was looked for, except any that an order of spins or orbitals brings, so the crystal may be unstable against one.", "The hull is built from a list of measured and predicted phases of these elements, in the same method. Most of those were relaxed by a learned potential and then loosely by DFT, which in a few left the potential's cell as it was.", "The formation energy leaves out zero-point energy, which matters with so much hydrogen.", "A label such as H1 counts that element's sites, in the structure's order.", "The formation energy is relative to bcc Cs, distorted bcc Eu (antiferromagnetic in r²SCAN+rVV10) and H₂ molecules.", "Our list of phases has no other structure of this formula, so none was compared.", "r²SCAN can make the volume of a compound of divalent Eu 5% too small.", "Its gap is called direct or indirect in the zone of the magnetic cell, which is twice as large as the crystal's primitive cell and folds its bands. r²SCAN puts europium's filled 4f states too high, so the real gap may be much wider than r²SCAN's.", "r²SCAN+rVV10 can choose the wrong magnetic order, or give one to a crystal that really has none."], "values": {"formation_energy_eV_per_atom": -0.421, "energy_above_hull_meV_per_atom": 56, "cohesive_energy_eV_per_atom": 2.32, "band_gap_eV": 0.32, "gap_is_direct": true, "least_direct_gap_eV": 0.32, "density_g_per_cm3": 4.05, "volume_Å3_per_atom": 24.69, "magnetic_order": "antiferromagnetic", "kind_of_order_is_decided_in_this_method": true, "net_moment_μB_per_formula_unit": 0.0, "dimensions_of_bonding": 3, "is_polar": false, "nearest_neighbours_Å": {"Eu–H": 2.35, "Cs–H": 3.06}, "neighbours": {"Cs": "9 H (1 at 3.06, 4 at 3.30 and 4 at 3.33 Å)", "Eu": "6 H (4 at 2.35 and 2 at 2.41 Å) [EuH₆ octahedron]", "H1": "2 Eu at 2.35 Å (180° apart) and 4 Cs at 3.30 Å", "H2": "1 Eu at 2.41 Å and 5 Cs (1 at 3.06 and 4 at 3.33 Å)"}, "lowest_mixture_of_other_formulas": [{"formula": "CsH", "space_group": "Pm-3m", "share_of_atoms": 0.571, "formation_energy_eV_per_atom": -0.3, "structure_is_from": "the Materials Project"}, {"formula": "EuH2", "space_group": "Pnma", "share_of_atoms": 0.429, "formation_energy_eV_per_atom": -0.713, "structure_is_from": "the Materials Project"}], "energy_above_that_mixture_meV_per_atom": 56}, "structure": {"cell": {"a": 4.71, "c": 15.586}, "sites": [["Cs", "4e", 0, 0, 0.3512], ["Eu", "2a", 0, 0, 0], ["H", "4c", 0, 0.5, 0], ["H", "4e", 0, 0, 0.1549]], "relaxed_in": "r²SCAN+rVV10", "before_relaxation": {"source": "a guess, made by putting other elements into another crystal's structure, and relaxing or resizing it with learned potentials", "space_group": "I4/mmm", "cell": {"a": 4.743, "c": 15.839}, "sites": [["Cs", "4e", 0, 0, 0.3514], ["Eu", "2a", 0, 0, 0], ["H", "4c", 0, 0.5, 0], ["H", "4e", 0, 0, 0.1517]]}}, "notes_on_the_results": {"notes": ["Through its 6 H, Eu shares corners with 4 Eu (Eu–H–Eu 180°). That count leaves out Cs.", "The CsH in the mixture lies 7 meV per atom below a measured form, which is in space group Fm-3m (COD 9008622).", "The relaxed crystal is itself among the listed phases, one built by analogy with a form of Cs₂CaH₄."], "on_the_method": {"known_error": "On compounds with a large volume per atom in our tests, it missed measured formation enthalpies by 0.06 eV per atom and volumes by 1.7% on average. Its competing phases and elements may have used any of our builds. Put on one zero, their energies agreed within 0.13 meV per atom in nine of ten, but about one magnetic run in fifty ended in another state."}}, "run_times": {"relaxation_and_ground_state": ["The learned potential PET-OMat, first guess at the structure, which DFT may not use (7 atoms): 10 s on 4 vCPUs (Intel Xeon).", "r²SCAN+rVV10 single point, 7 runs (spin-polarised): from 14 s (7 atoms, 75 k-points) to 26 s (7 atoms, 243 k-points) on 4 vCPUs (Intel Xeon), summing to 2.1 min.", "r²SCAN+rVV10 single point, 2 runs (14 atoms, spin-polarised): 5 s (36 k-points, light settings) and 27 s (128 k-points) on 16 vCPUs (Intel Xeon).", "r²SCAN+rVV10 relaxation (7 atoms, 100 k-points, spin-polarised, 4 steps): 9 s on 16 vCPUs (Intel Xeon).", "r²SCAN+rVV10 single point with band energies, 2 runs (14 atoms, 128 k-points, spin-polarised): 14 s (bands at 18 k-points) and 35 s (bands at 85 k-points) on 16 vCPUs (Intel Xeon).", "Together these used 33 vCPU-minutes."]}}